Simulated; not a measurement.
{"formula": "Ga2SeS2", "space_group": "Cc", "property": "Bader charges", "method": {"name": "r²SCAN, with Bader's analysis of the density", "program": "our DFT code", "known_error": "In our tests on over 100 crystals, our DFT code's and VASP's mean charges of an element differed by 0.01 e in the median, and by about 0.3 e at most, in perchlorates, where our DFT code's match a calculation with all the electrons."}, "notes": ["A Bader charge is not an oxidation state: in a salt it's usually smaller, and in an alloy it also counts how the atoms share the space.", "Our own script averages the atoms' charges, and gives any maximum of the density on a bond between two like atoms of a non-metal or metalloid to those atoms.", "The remaining notes are on the crystal's structure and ground state.", "The gap in r²SCAN is typically 20 to 30% too narrow, by our tests."], "structure": {"cell": {"a": 11.419, "b": 6.621, "c": 7.08, "beta": 120.85}, "sites": [["Ga", "4a", 0, 0.0682, 0], ["Ga", "4a", 0.1609, 0.4087, 0.4872], ["Se", "4a", 0.2105, 0.0923, 0.6526], ["S", "4a", 0.0343, 0.4093, 0.1055], ["S", "4a", 0.3655, 0.4172, 0.1183]], "relaxed_in": "r²SCAN", "starting_structure": "a calculated one from the Open Quantum Materials Database"}, "values": {"mean_charges_e": {"Ga": 1.24, "Se": -0.69, "S": -0.9}, "mean_basin_volumes_Å3": {"Ga": 13.2, "Se": 32.8, "S": 27.9}}, "ground_state": {"method": "r²SCAN", "program": "our DFT code", "energy_above_hull_meV_per_atom": 13, "magnetic_order": "none"}, "notes_on_the_results": {"notes": ["The remaining notes are on the crystal's structure and ground state.", "The crystal lies 13 meV per atom above another structure of this formula, one built by analogy with a form of Ga₂TeS₂, in space group I4_1md."]}, "run_times": {"this_property": ["Our DFT code, r²SCAN single point with Bader charges (10 atoms, 180 k-points): 21 s on 4 vCPUs (AMD EPYC)."]}}